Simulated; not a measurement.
{"formula": "BaYAgSe3", "space_group": "Cmcm", "property": "quasiparticle band gap", "method": {"name": "G₀W₀ from r²SCAN, without phonons or spin–orbit coupling, but for the values that name the coupling", "program": "dft", "known_error": "In our tests on 16 compounds of silver, whose filled d levels lie near the valence top, G₀W₀ from r²SCAN was 0.2 eV narrower than the measured gap on average."}, "notes": ["For the gap with spin–orbit coupling, each band edge is moved as the coupling moves it in r²SCAN.", "The DFT code gives the quasiparticle levels, and our own scripts extrapolate them in plane waves and k-points and interpolate them onto a denser mesh of k-points.", "Coordinates of k are in the reciprocal axes of the conventional cell."], "caution": "Some of these results are doubtful; see the notes after them.", "values": {"band_gap_eV": 2.51, "gap_type": "indirect", "valence_top_at": "Γ", "conduction_bottom_at": "zone-boundary point k = (0, 1, 0)", "least_direct_gap_eV": 2.81, "least_direct_gap_at": "zone-boundary point k = (0, 1, 0)", "numerical_error_eV": 0.06, "quasiparticle_weight_at_valence_top": 0.78, "quasiparticle_weight_at_conduction_bottom": 0.8, "gap_between_the_same_states_in_r²SCAN_eV": 1.64, "gap_between_the_same_states_with_bare_exchange_eV": 8.0, "band_gap_with_spin_orbit_eV": 2.43, "least_direct_gap_with_spin_orbit_eV": 2.74}, "structure": {"cell": {"a": 4.253, "b": 14.098, "c": 10.678}, "sites": [["Ag", "4c", 0, 0.4682, 0.25], ["Ba", "4c", 0, 0.7503, 0.25], ["Y", "4a", 0, 0, 0], ["Se", "4c", 0, 0.0787, 0.25], ["Se", "8f", 0, 0.3629, 0.0494]], "relaxed_in": "r²SCAN+rVV10", "starting_structure": "a measured one from the Crystallography Open Database"}, "ground_state": {"method": "r²SCAN+rVV10", "program": "dft", "energy_above_hull_meV_per_atom": 0, "band_gap_eV": 1.61, "magnetic_order": "none"}, "notes_on_the_results": {"notes": ["Those differ slightly, which adds to the error of any difference between the runs, and can by itself fail a check.", "G₀W₀ starts from r²SCAN without rVV10, whose gap on this structure is 1.64 eV.", "On 24 k-points, with the screening and the empty bands cut off at 100 eV, G₀W₀'s gap is an unconverged 2.24 eV. Extrapolating the mesh, from 12 and 24 points, changes that by +0.01 eV. Extrapolating the basis, by runs with harder PAW files and cutoffs of up to 260 eV on a coarser mesh, and by a remainder that is fitted to higher cutoffs in small cells, changes it by +0.26 eV. The numerical error is about ±0.06 eV, mostly from the basis."]}, "run_times": {"this_property": ["G₀W₀@r²SCAN quasiparticle energies with their ground state, 2 runs (12 atoms, 815 bands, 100 eV screening cutoff): 39 s (4 k-points) and 81 s (12 k-points) on 4 vCPUs (Intel Xeon).", "G₀W₀@r²SCAN quasiparticle energies with their ground state (12 atoms, 24 k-points, 815 bands, 100 eV screening cutoff): 44 s on 16 vCPUs (Intel Xeon).", "G₀W₀@r²SCAN quasiparticle energies with their ground state (12 atoms, 4 k-points, 870 bands, 105 eV screening cutoff): 6.3 min on 4 vCPUs (Intel Xeon).", "G₀W₀@r²SCAN quasiparticle energies with their ground state, 2 runs (12 atoms, 4 k-points): 11 min (1,629 bands, 165 eV screening cutoff) and 20 min (3,135 bands, 260 eV screening cutoff) on 16 vCPUs (Intel Xeon).", "r²SCAN+rVV10 single point with band energies (12 atoms, 48 k-points, bands at 6 k-points): 24 s on 4 vCPUs (Intel Xeon).", "r²SCAN single point, 2 runs (12 atoms): 15 s (48 k-points) and 25 s (144 k-points) on 4 vCPUs (AMD EPYC).", "r²SCAN single point with band energies (12 atoms, 48 k-points, bands at 52 k-points): 10 s on 16 vCPUs (AMD EPYC).", "r²SCAN single point with band energies (12 atoms, 48 k-points, bands at 8 k-points): 11 s on 4 vCPUs (AMD EPYC).", "r²SCAN+SOC single point with band energies (12 atoms, 48 k-points, with a search for the band edges over many further k-points): 36 s on 16 vCPUs (Intel Xeon).", "Together these used 9.3 vCPU-hours."]}}